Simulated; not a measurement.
{"formula": "MnN2Br2", "space_group": "C2/m", "property": "orbital make-up of the electronic states", "method": {"name": "r²SCAN+rVV10, with Löwdin's projections of the states", "program": "our DFT code", "known_error": "In our tests on 61 crystals, our DFT code and VASP agreed within 0.05 eV on a centre and 1 point on a share nine times in ten, but another choice of orbitals often changes a share by 10 to 60% of itself, and typically moves a centre by 0.1 eV, or by 0.3 for an early metal's d and 0.7 for a metal's p."}, "notes": ["Our DFT code projects the states on free atoms' orbitals, made orthogonal by Löwdin's method, and our own script averages over energy, so counts and shares are approximate.", "A shell's centre is the mean energy of the middle 80% of its filled states, over all its element's atoms, and its marks are the means around their 10% and 90% points. Its count includes its share of the bonds, so a formally empty shell has one too.", "What a shell has below the lowest energy that is counted, as in the 2s bands of N, O and F, is left out, so its count can be short.", "Energies are from the valence-band top, and states are counted down to −12 eV. A shell may have gaps between its marks, so its centre is a mean and needn't be a level. Weight in a distant band can pull a mark far out, and the centre too.", "The shares of the highest filled and the lowest empty state are means over any states that are degenerate with them. Those within 0.3 eV can differ, since a flatter band nearby can outweigh that state.", "The rest of the states lies in shells that aren't named, such as most elements' outer s, or in no orbital, as between the atoms. Most metals' empty p shells aren't projected on, so their neighbours' counts and shares take in part of that weight.", "These states are calculated without spin–orbit coupling, which would split Br 4p.", "The remaining notes are on the crystal's structure and ground state.", "Without a U, the gap in r²SCAN+rVV10 of a compound with moments on an open d shell can be several times too narrow.", "r²SCAN+rVV10 can choose the wrong magnetic order, or give one to a crystal that really has none."], "caution": "The crystal's structure or ground state is in some doubt; see the notes after the results.", "structure": {"cell": {"a": 6.638, "b": 3.826, "c": 9.622, "beta": 97.59}, "sites": [["Mn", "2a", 0, 0, 0], ["N", "4i", 0.0554, 0, 0.4627], ["Br", "4i", 0.3631, 0, 0.1588]], "relaxed_in": "r²SCAN+rVV10", "starting_structure": "a calculated one from the Alexandria database"}, "values": {"filled_shells": {"Mn 3d": {"electrons_per_atom": 5.3, "centre_eV": -2.33, "lower_mark_eV": -3.7, "upper_mark_eV": -0.4}, "N 2p": {"electrons_per_atom": 3.0, "centre_eV": -5.48, "lower_mark_eV": -7.3, "upper_mark_eV": -4.2}, "Br 4p": {"electrons_per_atom": 5.5, "centre_eV": -2.57, "lower_mark_eV": -4.1, "upper_mark_eV": -0.8}}, "shares_within_0.3_eV_of_the_valence_band_top_percent": {"Br 4p": 60, "Mn 3d": 38, "the rest": 1}, "shares_within_0.3_eV_of_the_conduction_band_bottom_percent": {"Mn 3d": 90, "Br 4p": 3, "the rest": 7}, "shares_of_the_highest_filled_state_percent": {"Br 4p": 63, "Mn 3d": 36, "the rest": 1}, "shares_of_the_lowest_empty_state_percent": {"Mn 3d": 87, "Br 4p": 2, "the rest": 11}}, "ground_state": {"method": "r²SCAN+rVV10", "program": "our DFT code", "energy_above_hull_meV_per_atom": 7, "magnetic_order": "antiferromagnetic"}, "notes_on_the_results": {"notes": ["The remaining notes are on the crystal's structure and ground state.", "In rougher runs, whose k-points may differ, another magnetic order lies only 0.7 meV per Mn above the one that is given, and has a gap in r²SCAN+rVV10 that is about 0.3 eV narrower.", "In its magnetic order, a distortion shifts atoms by up to 0.01 Å, which is averaged out in the structure that is given."]}, "run_times": {"this_property": ["Our DFT code, r²SCAN+rVV10 single point with density of states (20 atoms, 48 k-points, 432-point k-mesh for the density of states, spin-polarised): 63 s on 16 vCPUs (Intel Xeon)."]}}